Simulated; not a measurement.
{"formula": "LiMnP2S6", "space_group": "C2/c", "property": "refractive index and optical absorption", "method": {"name": "r²SCAN+rVV10 by independent particles, moved to HSE06's gap, without excitons, local fields, phonons or spin–orbit coupling", "program": "dft", "known_error": "We have no test on magnets, and in our tests on 54 other crystals with direct gaps over 1.2 eV, it missed the refractive index measured below the gap by 3% on average."}, "notes": ["HSE06 can hold up moments and open a false gap in a compound that is really a metal, as many with one d electron or a mixed valence are.", "The onsets share the error of HSE06's gap. In our tests on 44 magnetic insulators of 3d metals, HSE06 missed the measured gap, mostly an edge of absorption, by 0.7 eV on average, and was usually too wide.", "The remaining notes are on the crystal's structure and ground state.", "Without a U, the gap in r²SCAN+rVV10 of a compound with moments on an open d shell can be several times too narrow.", "r²SCAN+rVV10 can choose the wrong magnetic order, or give one to a crystal that really has none."], "caution": "Some of these results are doubtful; see the notes after them.", "structure": {"cell": {"a": 6.899, "b": 10.297, "c": 11.782, "beta": 92.69}, "sites": [["Li", "4e", 0, 0.1524, 0.25], ["Mn", "4e", 0, 0.5175, 0.25], ["P", "8f", 0.1459, 0.1579, 0.7159], ["S", "8f", 0.1526, 0.3305, 0.63], ["S", "8f", 0.1641, 0.3504, 0.145], ["S", "8f", 0.1815, 0.004, 0.6167]], "relaxed_in": "r²SCAN+rVV10", "starting_structure": "a guess, made by putting other elements into another crystal's structure, and relaxing or resizing it with learned potentials"}, "values": {"refractive_index_at_long_wavelengths": 2.52, "electronic_permittivity": 6.33, "refractive_index_at_589_nm": 2.93, "refractive_index_at_589_nm_by_polarisation": {"at 32° from c": 2.44, "at 30° from a": 2.83, "at 3° from b": 3.45}, "birefringence_at_long_wavelengths": 0.396, "birefringence_at_589_nm": 1.011, "abbe_number": null, "onset_of_direct_absorption_at_1_per_μm_eV": 1.23, "onset_above_band_gap_eV": 0.07, "onset_of_direct_absorption_at_10_per_μm_eV": 2.41, "direct_absorption_at_589_nm_per_μm": 3.8, "efficiency_of_an_ideal_solar_cell_0.5_μm_thick_by_direct_absorption_percent": 19.4}, "ground_state": {"method": "r²SCAN+rVV10", "program": "dft", "energy_above_hull_meV_per_atom": 23, "magnetic_order": "antiferromagnetic"}, "notes_on_the_results": {"notes": ["Every transition is moved up by 0.74 eV, which makes the least direct gap 1.17 eV, as in HSE06. That is also its band gap, to within 0.02 eV.", "The transition across r²SCAN+rVV10's least direct gap is forbidden or nearly so: its Kane energy 2|p|²/m is under 0.01 eV. No transition at that point up to 3.0 eV higher has a mean Kane energy of 1 eV.", "Some polarisation reaches 1 per μm at 1.18 eV, and at 1.29 eV all of them do, a spread of 0.11 eV. The first polarisation lies at 24° from b and the last at 33° from c, 78° apart.", "Up to 8 eV, the mean ε₂, smoothed by 0.1 eV, has 5 peaks, of which the lowest in energy and the most prominent are 1.1 at 1.3 eV, 3.2 at 2.7 eV, 6.9 at 5.9 eV and 6.0 at 7.4 eV.", "Light of 589 nm lies above the direct gap, so the index there is the real part of a complex one, which we haven't tested and which can change fast with the wavelength. The mean index rises by 0.0655 from 656 to 486 nm, for an Abbe number of 29.5, which doesn't count, since the crystal absorbs at or near those wavelengths.", "Sunlight (AM1.5G) offers 41.9 mA/cm² above the band gap of 1.16 eV, of which a film 500 nm thick on a mirror, with no reflection at its front, absorbs 24.7. With only the radiative loss of a perfect absorber with that gap, a film's efficiency would be 19.4%. That is as uncertain as the absorption near the edge.", "The shift exceeds the gap that it corrects, so the strength of the absorption near the edge is uncertain. Where that absorption is strong, the index is uncertain too, even at long wavelengths. In a magnet one shift for all transitions is crude, and those within an ion's own shell, which colour many such crystals, are missing. Its magnetic order, with its orbitals, has less symmetry than the given structure, and so adds to any difference between polarisations. Domains, or warmth, would average that part out. Local fields would lower the index and the absorption most for light polarised perpendicular to its layers. In our tests on four layered semiconductors, that index less the one within the layers was 0.2 to 0.6 too high, so a large birefringence may be half the real one, and a small one many times too small or of the wrong sign."]}, "run_times": {"this_property": ["HSE06 single point with band energies (40 atoms, 8 k-points, bands at 7 k-points, spin-polarised): 70 s on 32 vCPUs (Intel Xeon).", "r²SCAN+rVV10 single point with independent-particle optics (40 atoms, 128 k-points, 306 bands, k·p interpolation between the k-points, spin-polarised): 14 min on 16 vCPUs (Intel Xeon).", "r²SCAN+rVV10 single point with independent-particle optics (40 atoms, 128 k-points, 1 k-point for the optics, 68 empty bands, spin-polarised): 4.6 min on 16 vCPUs (Intel Xeon).", "Together these used 5.6 vCPU-hours."]}}